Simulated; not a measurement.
{"formula": "Y3Mn2Ru4", "space_group": "P-1", "property": "electric field gradients and quadrupole couplings", "method": {"name": "r²SCAN", "program": "dft", "known_error": "In our tests on 74 crystals, none a known magnet or with a U, 83 quadrupole couplings lay typically 10% from the measured ones, but small ones can be far off, and in four salts with nearly degenerate d orbitals Fe's Mössbauer splittings were mostly 1.6 to 3 times too large."}, "notes": ["The gradients are for atoms at rest. Vzz is the tensor's principal value of largest size. A coupling is the size of eQVzz/h, for the isotope's tabulated quadrupole moment Q (Stone, IAEA, INDC(NDS)-0833, 2021). A site's number counts its element's sites in the structure's order.", "The gradients are those of the magnetic state, whose order, uneven filling of the orbitals or slight distortion can give a site a gradient or an asymmetry that the structure's symmetry forbids. Where it makes a site's atoms differ, the largest is given. An NQR line leaves out the hyperfine field of that order, which would split it.", "The remaining notes are on the crystal's structure and ground state.", "r²SCAN can give a metal moments that are too large, or that the real one lacks, and can choose the wrong order."], "caution": "Some of these results are doubtful; see the notes after them.", "structure": {"cell": {"a": 5.302, "b": 5.286, "c": 13.176, "alpha": 89.09, "beta": 89.55, "gamma": 60.94}, "sites": [["Y", "2i", 0.1658, 0.1646, 0.4602], ["Y", "2i", 0.1651, 0.1655, 0.213], ["Y", "2i", 0.4916, 0.5018, 0.1302], ["Mn", "1a", 0, 0, 0], ["Mn", "1c", 0, 0.5, 0], ["Mn", "2i", 0.3323, 0.3374, 0.6657], ["Ru", "1d", 0.5, 0, 0], ["Ru", "1h", 0.5, 0.5, 0.5], ["Ru", "2i", 0.1671, 0.665, 0.3353], ["Ru", "2i", 0.1744, 0.1685, 0.8354], ["Ru", "2i", 0.3287, 0.8414, 0.6672]], "relaxed_in": "r²SCAN", "starting_structure": "a guess, made by putting other elements into another crystal's structure, and relaxing or resizing it with learned potentials"}, "values": {"sites": {"Y1": {"Vzz_1e21_V_per_m2": -0.73, "asymmetry": 0.43}, "Y2": {"Vzz_1e21_V_per_m2": 1.72, "asymmetry": 0.53}, "Y3": {"Vzz_1e21_V_per_m2": 1.49, "asymmetry": 0.94}, "Mn1": {"Vzz_1e21_V_per_m2": -5.98, "asymmetry": 0.25, "Vzz_axis": "at 50° to its shortest bond (to Mn)", "isotope": "55Mn", "quadrupole_coupling_size_MHz": 47.7, "highest_NQR_line_MHz": 14.1}, "Mn2": {"Vzz_1e21_V_per_m2": -6.19, "asymmetry": 0.23, "Vzz_axis": "at 51° to its shortest bond (to Mn)", "isotope": "55Mn", "quadrupole_coupling_size_MHz": 49.4, "highest_NQR_line_MHz": 14.7}, "Mn3": {"Vzz_1e21_V_per_m2": -5.38, "asymmetry": 0.02, "Vzz_axis": "at 36° to its shortest bond (to Ru)", "isotope": "55Mn", "quadrupole_coupling_size_MHz": 43.0, "highest_NQR_line_MHz": 12.9}, "Ru1": {"Vzz_1e21_V_per_m2": -4.38, "asymmetry": 0.57, "isotope": "101Ru", "quadrupole_coupling_size_MHz": 48.7, "highest_NQR_line_MHz": 13.8}, "Ru2": {"Vzz_1e21_V_per_m2": -3.92, "asymmetry": 0.12, "isotope": "101Ru", "quadrupole_coupling_size_MHz": 43.6, "highest_NQR_line_MHz": 13.0}, "Ru3": {"Vzz_1e21_V_per_m2": -2.92, "asymmetry": 0.2, "isotope": "101Ru", "quadrupole_coupling_size_MHz": 32.4, "highest_NQR_line_MHz": 9.65}, "Ru4": {"Vzz_1e21_V_per_m2": -3.47, "asymmetry": 0.1, "isotope": "101Ru", "quadrupole_coupling_size_MHz": 38.6, "highest_NQR_line_MHz": 11.6}, "Ru5": {"Vzz_1e21_V_per_m2": -3.58, "asymmetry": 0.2, "isotope": "101Ru", "quadrupole_coupling_size_MHz": 39.9, "highest_NQR_line_MHz": 11.9}}}, "ground_state": {"method": "r²SCAN", "program": "dft", "energy_above_hull_meV_per_atom": 0, "magnetic_order": "ferrimagnetic"}, "notes_on_the_results": {"notes": ["By Löwdin's projections, Mn1's d orbitals hold 5.52 electrons, and dxy + dx²−y² − (dxz + dyz)/2 − dz² is −0.07, with z along the axis of Vzz; Mn2's d orbitals hold 5.52 electrons, and dxy + dx²−y² − (dxz + dyz)/2 − dz² is −0.09, with z along the axis of Vzz; Mn3's d orbitals hold 5.53 electrons, and dxy + dx²−y² − (dxz + dyz)/2 − dz² is −0.04, with z along the axis of Vzz. These counts move charge from anions to cations, so they compare only between sites with like neighbours, and to about 0.03 electron. A positive imbalance makes Vzz more positive, but uneven p orbitals, which aren't counted, often outweigh it.", "At Y1, Y2, Y3, Ru1, Ru2, Ru3, Ru4 and Ru5, a coarser mesh of k-points may change the gradient by up to a quarter, or by 0.04 × 10²¹ V/m² where it is small.", "Where the asymmetry is near 1, Vzz's sign and axis say little."]}, "run_times": {"this_property": ["r²SCAN single point with electric field gradients, 2 runs (18 atoms, spin-polarised): 1.8 min (288 k-points) and 5.8 min (648 k-points) on 16 vCPUs (AMD EPYC).", "r²SCAN single point (18 atoms, 288 k-points, spin-polarised): 2.2 min on 16 vCPUs (AMD EPYC).", "Together these used 2.6 vCPU-hours."]}}